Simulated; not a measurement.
{"formula": "Tl2MgMnCl6", "space_group": "P2_1/c", "property": "Bader charges", "method": {"name": "r²SCAN+U+rVV10 (U = 1.7 eV on Mn), with Bader's analysis of the density", "program": "our DFT code", "known_error": "In our tests on over 100 crystals, our DFT code's and VASP's mean charges of an element differed by 0.01 e in the median, and by about 0.3 e at most, in perchlorates, where our DFT code's match a calculation with all the electrons."}, "notes": ["A Bader charge is not an oxidation state: in a salt it's usually smaller, and in an alloy it also counts how the atoms share the space.", "Our own script averages the atoms' charges, and gives any maximum of the density on a bond between two like atoms of a non-metal or metalloid to those atoms.", "The values leave out spin–orbit coupling.", "The remaining notes are on the crystal's structure and ground state.", "In our tests on five chlorides and bromides, the gap in r²SCAN with a U was up to 1.5 eV too narrow.", "With spin–orbit coupling a gap in r²SCAN+U+rVV10 is usually too narrow, so it needn't be nearer the real one than the gap without.", "r²SCAN+U+rVV10 can choose the wrong magnetic order, or give one to a crystal that really has none."], "values": {"mean_charges_e": {"Tl": 0.79, "Mg": 1.74, "Mn": 1.48, "Cl": -0.8}, "mean_basin_volumes_Å3": {"Tl": 29.8, "Mg": 5.4, "Mn": 11.0, "Cl": 28.1}}, "structure": {"cell": {"a": 7.001, "b": 7, "c": 12.185, "beta": 125.06}, "sites": [["Tl", "4e", 0.254, 0.0257, 0.75], ["Mg", "2a", 0, 0, 0], ["Mn", "2d", 0.5, 0, 0.5], ["Cl", "4e", 0.2067, 0.0007, 0.2483], ["Cl", "4e", 0.2384, 0.721, 0.0207], ["Cl", "4e", 0.2998, 0.2179, 0.021]], "relaxed_in": "r²SCAN+U+rVV10 (U = 1.7 eV on Mn)", "starting_structure": "a calculated one from the Alexandria database"}, "ground_state": {"method": "r²SCAN+U+rVV10", "program": "our DFT code", "energy_above_hull_meV_per_atom": 13, "magnetic_order": "antiferromagnetic"}, "run_times": {"this_property": ["Our DFT code, r²SCAN+U+rVV10 single point with Bader charges (20 atoms, 90 k-points, spin-polarised): 82 s on 16 vCPUs (Intel Xeon)."]}}